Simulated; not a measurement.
{"formula": "Sc5Rh6Sn", "space_group": "Cmmm", "property": "Bader charges", "method": {"name": "r²SCAN, with Bader's analysis of the density", "program": "our DFT code", "known_error": "In our tests on over 100 crystals, our DFT code's and VASP's mean charges of an element differed by 0.01 e in the median, and by about 0.3 e at most, in perchlorates, where our DFT code's match a calculation with all the electrons."}, "notes": ["Sites are numbered by element in the order of the structure's list, and are given only where an element's atoms differ by 0.05 e or more.", "A Bader charge is not an oxidation state: in a salt it's usually smaller, and in an alloy it also counts how the atoms share the space.", "Our own script averages the atoms' charges, and gives any maximum of the density on a bond between two like atoms of a non-metal or metalloid to those atoms.", "Electrons between the atoms, as in an electride, count as an atom's unless the density has a maximum there.", "The values leave out spin–orbit coupling."], "values": {"mean_charges_e": {"Sc": 1.58, "Rh": -1.37, "Sn": 0.33}, "charges_of_unlike_sites_e": {"Rh1": -1.3, "Rh2": -1.41}, "mean_basin_volumes_Å3": {"Sc": 10.0, "Rh": 21.7, "Sn": 17.6}}, "structure": {"cell": {"a": 4.545, "b": 13.632, "c": 6.388}, "sites": [["Sc", "2a", 0, 0, 0], ["Sc", "4i", 0, 0.3331, 0], ["Sc", "4j", 0, 0.3359, 0.5], ["Rh", "4l", 0, 0.5, 0.2457], ["Rh", "8n", 0, 0.1674, 0.25], ["Sn", "2d", 0, 0, 0.5]], "relaxed_in": "r²SCAN", "starting_structure": "a calculated one from the Alexandria database"}, "ground_state": {"method": "r²SCAN", "program": "our DFT code", "energy_above_hull_meV_per_atom": 11, "magnetic_order": "none"}, "run_times": {"this_property": ["Our DFT code, r²SCAN single point with Bader charges (12 atoms, 432 k-points): 44 s on 4 vCPUs (AMD EPYC)."]}}